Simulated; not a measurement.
{"formula": "C10H12N2", "space_group": "Cc", "property": "band gap", "method": {"name": "HSE06, without phonons or spin–orbit coupling, but for the values that name the coupling", "program": "dft", "known_error": ""}, "notes": ["Coordinates of k are in the reciprocal axes of the conventional cell."], "structure": {"cell": {"a": 4.977, "b": 16.367, "c": 10.023, "beta": 95.24}, "sites": [["C", "4a", 0, 0.0133, 0], ["C", "4a", 0.0316, 0.3286, 0.624], ["C", "4a", 0.0538, 0.3102, 0.388], ["C", "4a", 0.2092, 0.394, 0.6234], ["C", "4a", 0.2324, 0.3751, 0.3866], ["C", "4a", 0.2499, 0.2821, 0.0078], ["C", "4a", 0.2807, 0.0786, 0.4266], ["C", "4a", 0.2981, 0.0846, 0.5809], ["C", "4a", 0.3108, 0.4182, 0.504], ["C", "4a", 0.4493, 0.2139, 0.0066], ["H", "4a", 0.0722, 0.0104, 0.7095], ["H", "4a", 0.0439, 0.2579, 0.0006], ["H", "4a", 0.2025, 0.1351, 0.3786], ["H", "4a", 0.2649, 0.3235, 0.9235], ["H", "4a", 0.266, 0.1466, 0.6167], ["H", "4a", 0.2697, 0.4262, 0.7161], ["H", "4a", 0.2799, 0.3178, 0.0999], ["H", "4a", 0.3152, 0.3932, 0.2947], ["H", "4a", 0.4771, 0.0666, 0.3897], ["H", "4a", 0.4924, 0.0628, 0.6277], ["H", "4a", 0.4538, 0.1899, 0.2171], ["H", "4a", 0.4935, 0.2228, 0.796], ["N", "4a", 0.0808, 0.0301, 0.6121], ["N", "4a", 0.0962, 0.0108, 0.3903]], "relaxed_in": "r²SCAN+rVV10", "starting_structure": "a measured one from the Crystallography Open Database"}, "values": {"band_gap_eV": 3.84, "gap_type": "direct", "valence_top_at": "zone-boundary point k = (0.5, 0.5, −0.5)", "conduction_bottom_at": "zone-boundary point k = (0.5, 0.5, −0.5)", "least_direct_gap_eV": 3.84, "band_gap_with_spin_orbit_eV": 3.84}, "ground_state": {"method": "r²SCAN+rVV10", "program": "dft", "energy_above_hull_meV_per_atom": 140, "band_gap_eV": 2.93, "magnetic_order": "none"}, "notes_on_the_results": {"notes": ["The valence bands are as high at the zone-boundary point k = (0.5, 0.5, 0), to within 0.01 eV.", "The conduction bands are as low at a point near k = (0.44, 0, −0.5), to within 0.01 eV.", "Spin–orbit coupling doesn't change the gap in r²SCAN on this structure, and so is taken not to change HSE06's."]}, "run_times": {"this_property": ["HSE06 single point with band energies (48 atoms, 24 k-points, bands at 2 k-points): 32 s on 16 vCPUs (AMD EPYC).", "r²SCAN single point (48 atoms, 24 k-points): 20 s on 4 vCPUs (AMD EPYC).", "r²SCAN single point (48 atoms, 108 k-points): 17 s on 16 vCPUs (AMD EPYC).", "r²SCAN single point with band energies, 2 runs (48 atoms, 24 k-points): 14 s (bands at 31 k-points) and 29 s (bands at 68 k-points) on 16 vCPUs.", "r²SCAN+SOC single point with band energies (48 atoms, 24 k-points, with a search for the band edges over many further k-points): 92 s on 16 vCPUs (AMD EPYC).", "Together these used 50 vCPU-minutes.", "Of these, the runs added for a study of the band edges with spin–orbit coupling (methods run: r²SCAN, r²SCAN+SOC) used 42 vCPU-minutes.", "A calculation may also rest on runs that weren't added for it."]}}